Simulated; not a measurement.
{"formula": "C20H20O6", "space_group": "P-1", "property": "orbital make-up of the electronic states", "method": {"name": "r²SCAN+rVV10, with Löwdin's projections of the states", "program": "our DFT code", "known_error": "In our tests on 61 crystals, our DFT code and VASP agreed within 0.05 eV on a centre and 1 point on a share nine times in ten, but another choice of orbitals often changes a share by 10 to 60% of itself, and typically moves a centre by 0.1 eV, or by 0.3 for an early metal's d and 0.7 for a metal's p."}, "notes": ["Our DFT code projects the states on free atoms' orbitals, made orthogonal by Löwdin's method, and our own script averages over energy, so counts and shares are approximate.", "A shell's centre is the mean energy of the middle 80% of its filled states, over all its element's atoms, and its marks are the means around their 10% and 90% points. Its count includes its share of the bonds, so a formally empty shell has one too.", "Energies are from the valence-band top, and states are counted down to −12 eV. A shell may have gaps between its marks, so its centre is a mean and needn't be a level. Weight in a distant band can pull a mark far out, and the centre too.", "The shares of the highest filled and the lowest empty state are means over any states that are degenerate with them. Those within 0.3 eV can differ, since a flatter band nearby can outweigh that state.", "The rest of the states lies in shells that aren't named, such as most elements' outer s, or in no orbital, as between the atoms.", "The remaining notes are on the crystal's structure and ground state.", "In a crystal of molecules, the gap in r²SCAN+rVV10 was typically 35 to 45% narrower than by G₀W₀ in our tests."], "caution": "Some of these results are doubtful; see the notes after them.", "structure": {"cell": {"a": 5.3, "b": 8.07, "c": 10.21, "alpha": 91.39, "beta": 85.4, "gamma": 72.64}, "sites": [["C", "2i", 0.0249, 0.2011, 0.2542], ["C", "2i", 0.0151, 0.7052, 0.8581], ["C", "2i", 0.0681, 0.0256, 0.597], ["C", "2i", 0.0996, 0.9269, 0.7199], ["C", "2i", 0.1831, 0.7371, 0.9477], ["C", "2i", 0.2028, 0.9258, 0.461], ["C", "2i", 0.2645, 0.9573, 0.8113], ["C", "2i", 0.3083, 0.8639, 0.9242], ["C", "2i", 0.3335, 0.7363, 0.473], ["C", "2i", 0.3923, 0.6626, 0.1444], ["H", "2i", 0.0805, 0.3941, 0.1218], ["H", "2i", 0.1335, 0.1406, 0.6087], ["H", "2i", 0.1544, 0.2292, 0.3228], ["H", "2i", 0.3171, 0.7927, 0.1929], ["H", "2i", 0.3464, 0.9847, 0.4156], ["H", "2i", 0.3608, 0.0573, 0.7943], ["H", "2i", 0.3411, 0.4285, 0.4863], ["H", "2i", 0.4016, 0.5647, 0.2167], ["H", "2i", 0.4382, 0.8904, 0.9928], ["H", "2i", 0.4098, 0.3565, 0.9053], ["O", "2i", 0.2133, 0.6383, 0.0546], ["O", "2i", 0.2173, 0.6263, 0.462], ["O", "2i", 0.4187, 0.2995, 0.4992]], "relaxed_in": "r²SCAN+rVV10", "starting_structure": "a measured one from the Crystallography Open Database"}, "values": {"filled_shells": {"C 2p": {"electrons_per_atom": 2.7, "centre_eV": -5.05, "lower_mark_eV": -9.3, "upper_mark_eV": -1.3}, "H 1s": {"electrons_per_atom": 0.7, "centre_eV": -5.83, "lower_mark_eV": -10.0, "upper_mark_eV": -2.7}, "O 2p": {"electrons_per_atom": 4.4, "centre_eV": -4.71, "lower_mark_eV": -8.7, "upper_mark_eV": -1.8}}, "shares_within_0.3_eV_of_the_valence_band_top_percent": {"C 2p": 72, "O 2p": 23, "H 1s": 3, "the rest": 2}, "shares_within_0.3_eV_of_the_conduction_band_bottom_percent": {"C 2p": 67, "O 2p": 20, "H 1s": 3, "the rest": 10}, "shares_of_the_highest_filled_state_percent": {"C 2p": 74, "O 2p": 22, "H 1s": 3, "the rest": 1}, "shares_of_the_lowest_empty_state_percent": {"C 2p": 62, "O 2p": 24, "H 1s": 4, "the rest": 10}}, "ground_state": {"method": "r²SCAN+rVV10", "program": "our DFT code", "energy_above_hull_meV_per_atom": 201, "magnetic_order": "none"}, "notes_on_the_results": {"notes": ["What a shell has below the lowest energy that is counted, as in the 2s bands of N, O and F, is left out, so its count can be short. That limit may run through a band here, so the marks and centres of H 1s may depend on it.", "The remaining notes are on the crystal's structure and ground state.", "Its volume ends 5% smaller than in the measured structure from which it began. The calculation leaves out thermal and zero-point expansion."]}, "run_times": {"this_property": ["Our DFT code, r²SCAN+rVV10 single point with density of states (46 atoms, 60 k-points, 528-point k-mesh for the density of states): 88 s on 16 vCPUs (Intel Xeon)."]}}